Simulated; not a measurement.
{"title": "Diffusion of Sn through ordered TiAlN₂, by N vacancies", "series": ["Guests in ordered TiAlN₂, on the N site", "Sn in conducting nitrides, on a non-metal's site"], "method": "Plane-wave PAW DFT in our DFT code, in a neutral periodic cell of the ideal crystal, of fixed size, at 0 K, with no zero-point energy or spin–orbit coupling. The learned potential PET-OMat-S 1.0 proposed starting structures, and gives none of the values. r²SCAN relaxed them with quicker settings: a 2×2×2 k-mesh, a smearing of 0.2 eV, coarser grids, larger cores for a host's late metals, and plane waves that fade out around 390 eV. r²SCAN's energies are single points at those structures, on a 6×6×6 mesh (interpolated from a coarser one) with that cutoff at 510 eV and a search for lower electronic and magnetic states, and are extrapolated from a smearing of 0.1 eV to none. PBEsol, RPBE and optB86b-vdW gave single points on the coarse mesh, with spin only where r²SCAN has moments and with those structures stretched to each one's own lattice, and take r²SCAN's correction for the mesh.", "search": "The potential found 16 forms and tried 84 paths between them. r²SCAN then made 15 relaxations, screened the saddles that could matter by single points, and made 10 climbing-image elastic bands, from bent starts. No saddle's vibrations were calculated. The search allows one vacancy, within 5.1 Å of the guest, and at most one host atom on a wrong site, so it leaves out clusters of vacancies. This is diffusion through the perfect lattice, while in a real film grain boundaries are often much faster.", "definitions": "The migration barrier is the highest saddle of the lowest path found on which the guest can travel without end, over the defect's lowest form. The pair has to travel as a whole, so the vacancy must also get round the guest, or leave it and come back. A binding energy is positive where the two attract. The activation energies are the highest saddle over the lone guest on its site, with and without the cost of making the vacancy, and hold at low temperature while few guests are paired. But where a vacancy costs less than the binding energy, most guests on these sites are paired in equilibrium, so the one with equilibrium vacancies counts from the pair, and equals the migration barrier. Clusters aren't allowed for. A guest that prefers another sort of site has to pay that difference too. A removed host atom joins its own pure element (hexagonal close-packed Ti; face-centred cubic Al; N₂ gas), so energies for different sites aren't for one equilibrium. A relaxation volume is by how much the defect would swell the crystal at a fixed shape (which the bulk modulus also assumes), and directions are on the conventional cell's three axes.", "known_errors": "Against measurements, the main method's activation energies with equilibrium vacancies, taken at a pure element's chemical potential or midway between the two and not at these records' narrower limits, were 51% off on average (2.25 eV, and at worst 101% too high, for Mo in MoSi₂) for 10 cases in TiC, ZrC, NbC, NiAl, MoSi₂, TiSi₂, CoSi₂ and TiN, and 9 were too high. That misses our mark for the values. The other functionals erred alike. The cell's size and the search's limits explain a part. The rest, which wasn't tested, is probably that real samples are off stoichiometry, and diffuse by clusters of defects or along boundaries. So diffusion in a real film may be many decades faster. The barrier wasn't checked apart from the other terms. In tests, a final mesh 1.6 times as dense moved 9 barriers by 0.01 eV on average (0.4% of their size, and 0.03 eV at most), and 21 vacancies' formation energies by 0.03 eV on average (1.4% of their size, and 0.13 eV at most). Cells of twice the size moved 14 barriers by 0.09 eV on average (3.0% of their size, and 0.39 eV at most), and 12 vacancies' formation energies by 0.07 eV on average (2.3% of their size, and 0.29 eV at most). VASP in our DFT code's place moved 7 barriers by 0.01 eV on average (0.3% of their size, and 0.02 eV at most), and 4 vacancies' formation energies by 0.01 eV on average (0.3% of their size, and 0.02 eV at most). The search can miss a lower path or form. Of 53 routes that a test searched again, twice as hard and with other potentials, 4 ended with a saddle or a resting form over 0.1 eV lower, and 2 with one that much higher, by up to 23% of the barrier. Binding energies are less sure in proportion. The denser mesh moved 7 of them by 0.03 eV on average (9% of their size, and 0.06 eV at most), and the larger cells moved 10 by 0.04 eV (10%, and 0.14 eV at most).", "host": {"name": "ordered TiAlN₂", "structure": "rock salt with its two metals in the γ-LiFeO₂ order, as a model of the random alloy", "space_group": "I4_1/amd (141)", "r²SCAN lattice constants, Å": [4.155, 4.155, 8.316], "r²SCAN bulk modulus, GPa": 278, "supercell": "128 sites, at least 11.75 Å from their images", "formation energy, eV per atom": {"r²SCAN": -1.56, "PBEsol": -1.51, "RPBE": -1.14, "optB86b-vdW": -1.54}, "r²SCAN mean Bader charges, e": {"Ti": 1.85, "Al": 2.54, "N": -2.19}}, "values": {"migration barrier, eV": {"r²SCAN": 3.82, "PBEsol": 3.48, "RPBE": 3.32, "optB86b-vdW": 3.57}, "vacancy's formation energy, eV": {"against pure N": {"r²SCAN": 4.14, "PBEsol": 3.79, "RPBE": 3.1, "optB86b-vdW": 3.96}}, "activation energy with equilibrium vacancies, eV": {"against pure N": {"r²SCAN": 6.24, "PBEsol": 5.96, "RPBE": 4.97, "optB86b-vdW": 6.09}}, "binding energy of the lowest pair, eV": {"r²SCAN": 1.73, "PBEsol": 1.3, "RPBE": 1.46, "optB86b-vdW": 1.43}, "activation energy at a fixed concentration of vacancies, eV": {"r²SCAN": 2.09, "PBEsol": 2.18, "RPBE": 1.87, "optB86b-vdW": 2.13}, "r²SCAN binding energy of a pair 5.09 Å apart, partly with the quicker settings, eV": 0.04, "the path's highest hop that moves the guest": {"in which": "the guest moves 2.4 Å", "its top over the lowest pair, eV": {"r²SCAN": 2.43, "PBEsol": 2.03, "RPBE": 2.05, "optB86b-vdW": 2.13}}, "directions": "That barrier is for travel along [0 1 0] or any equivalent. A vacancy that goes further than 5.1 Å from the guest wasn't tried, and might open more directions at that barrier.", "migration barrier in all three dimensions (an upper bound), eV": {"r²SCAN": 3.88, "PBEsol": 3.52, "RPBE": 3.34, "optB86b-vdW": 3.57}, "agreement": "r²SCAN, PBEsol, RPBE and optB86b-vdW put the migration barrier from 3.32 to 3.82 eV, a spread of 13% of r²SCAN's value."}, "rates": {"about": "Each is log₁₀ of a rate in s⁻¹, as ν exp(−E/kT) with that functional's energy. ν is 11 THz, the frequency in a sine-shaped well of the limiting hop's r²SCAN height, length and mass. That leaves out the entropy and the number of equivalent hops, which can add two or more decades, and an error of 0.1 eV is 0.75 decades at 400 °C.", "one pair's passages over the highest saddle": {"100 °C": {"r²SCAN": -38.6, "PBEsol": -33.9, "RPBE": -31.9, "optB86b-vdW": -35.1}, "400 °C": {"r²SCAN": -15.6, "PBEsol": -13.0, "RPBE": -11.8, "optB86b-vdW": -13.6}, "800 °C": {"r²SCAN": -4.9, "PBEsol": -3.3, "RPBE": -2.6, "optB86b-vdW": -3.7}}}, "the lowest form, in r²SCAN": {"form": "The guest is on a site of N, 0.5 Å from its centre. Empty site: N (2.3 Å from the guest).", "guest's nearest atoms' distances, Å": {"Al": [2.27, 2.29, 2.62], "Ti": [2.39, 2.45, 2.58, 2.82], "N": [2.85, 2.86, 2.95]}, "guest's Bader charge, e": -1.93, "guest's Bader volume, Å³": 23.1, "guest's moment, μB": 0.0, "relaxation volume, Å³": 24.7, "atoms around the guest (x y z from it, Å)": "Al 0.36 -0.72 2.13; Al 0.32 2.17 -0.66; Ti -2.30 -0.43 -0.48; Ti 2.37 -0.44 -0.44; Ti 0.09 -0.38 -2.55; Al 0.09 -2.59 -0.37; Ti -1.78 1.56 1.54; N -2.19 1.72 -0.56; N -2.17 -0.47 1.80; N 2.30 1.77 -0.57; Ti 1.96 1.60 1.58; N 2.28 -0.48 1.86; N 0.10 1.75 -2.48; N 0.10 -2.56 1.66; N -2.03 -2.49 -0.49; N -2.00 -0.40 -2.59; N 2.20 -2.49 -0.49; N 2.18 -0.39 -2.58; N 0.09 -2.47 -2.36"}, "the highest saddle, in r²SCAN": {"on a hop in which": "an atom of N moves 3.27 Å", "guest's nearest atoms' distances, Å": {"N": [2.19, 2.83], "Al": [2.34, 2.37, 2.61], "Ti": [2.37, 2.52, 2.66]}, "guest's Bader charge, e": -1.28, "guest's Bader volume, Å³": 21.5, "guest's moment, μB": 0.0, "relaxation volume, Å³": 29.3, "atoms around the guest (x y z from it, Å)": "N -0.40 0.64 2.05; Al 0.51 2.17 -0.71; Al 0.66 -0.80 2.14; Ti -2.22 -0.37 -0.74; Ti 2.45 -0.37 -0.48; Al 0.26 -2.55 -0.47; Ti 0.24 -0.34 -2.63; N -2.09 1.78 -0.68; Ti -1.81 1.70 1.41; N 0.27 -2.55 1.57; N 2.45 -0.42 1.79; N 2.44 1.80 -0.64; N 0.24 1.78 -2.54; Ti 2.16 1.68 1.52; N -1.90 -2.42 -0.60; N -1.85 -0.34 -2.74; N 2.33 -2.43 -0.58; Ti -1.87 -2.41 1.57; N 0.24 -2.42 -2.46"}, "path": {"about": "Energies here are r²SCAN's with the quicker settings, over form A, which is the lowest with the final ones. These hops can be repeated without end, and each round advances the guest by 2.08 Å along [0 1 0] on average.", "forms": {"A": {"energy, eV": 0.0, "form": "The guest is on a site of N, 0.5 Å from its centre. Empty site: N (2.3 Å from the guest)."}, "B": {"energy, eV": 0.35, "form": "The guest is on a site of N, 0.43 Å from its centre. Empty site: N (2.5 Å from the guest)."}, "C": {"energy, eV": 1.2, "form": "The guest is on a site of N, 0.14 Å from its centre. Empty site: N (2.8 Å from the guest)."}}, "hops": [{"from": "A", "to": "B", "in which": "an atom of N moves 3.27 Å", "top, eV": 3.86}, {"from": "B", "to": "C", "in which": "the guest moves 2.4 Å", "top, eV": 2.49}, {"from": "C", "to": "B", "in which": "the guest moves 2.4 Å", "top, eV": 2.49}, {"from": "B", "to": "A", "in which": "an atom of N moves 3.27 Å", "top, eV": 3.86}, {"from": "A", "to": "A", "in which": "the guest moves 1.82 Å", "top, eV": 0.48}]}, "run_times": ["r²SCAN relaxation of the perfect supercell, in our DFT code (128 atoms): 61 s on 16 vCPUs (AMD EPYC).", "r²SCAN single points at the full cutoff, on the fine mesh with a search for lower electronic states, and on the coarse mesh, in our DFT code, 8 runs (127 to 128 atoms): 675 to 2,219 s each on 16 vCPUs (AMD EPYC, Intel Xeon, Intel Xeon 6975P-C).", "single points in PBEsol, RPBE, optB86b-vdW, in our DFT code, 4 runs (127 to 128 atoms): 66 to 2,842 s each on 8 vCPUs (AMD EPYC, Intel Xeon).", "relaxations of a reference crystal or molecule in each functional, in our DFT code, 10 runs (1 to 8 atoms): 6 to 107 s each on 8 vCPUs (AMD EPYC, Intel Xeon).", "a search for forms and paths with the learned potential PET-OMat-S 1.0, which only proposes structures (127 atoms): 948 s on 8 vCPUs (Intel Xeon).", "a stretch of the search for the lowest path, which is many r²SCAN relaxations and elastic bands, in our DFT code, 2 runs (127 atoms): 1,717 to 2,866 s each on 16 vCPUs (AMD EPYC).", "a search for single sites' forms with the learned potential PET-OMat-S 1.0, which only proposes structures, 2 runs (127 to 128 atoms): 69 to 343 s each on 4 vCPUs (Intel Xeon).", "r²SCAN relaxations of one site, in our DFT code, 2 runs (127 to 128 atoms): 100 to 102 s each on 8 vCPUs (AMD EPYC)."]}